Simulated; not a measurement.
{"formula": "SrLaAuTeSe2", "space_group": "Cmcm", "property": "infrared spectrum", "method": {"name": "r²SCAN+rVV10, from the harmonic vibrations at Γ and the Born charges, with the response to a field in r²SCAN", "program": "dft", "known_error": "In our tests of r²SCAN on 200 measured infrared and Raman lines of 41 crystals, half of the frequencies were within 1.6% and nine in ten within 7%, soft ones worst, but no intensity was compared with a measurement."}, "notes": ["By symmetry, the optical modes are 5Ag + 4B1g + B2g + 5B3g, seen in Raman spectra alone; 6B1u + 6B2u + 4B3u, seen in infrared spectra alone; and 2Au, seen in neither.", "Only a few kinds of bond are examined in naming a mode's motion, so it may also stretch others.", "The lines are at their harmonic, transverse frequencies. Stability away from Γ wasn't calculated. Intensities are areas, averaged over directions and for a mole of the formula as it's written. A relative one has the largest as 100, and is null where symmetry forbids the line. Brackets give the direction of the field that is absorbed. Only the main shares of the kinetic energy are given.", "The values leave out spin–orbit coupling.", "The remaining notes are on the crystal's structure and ground state.", "The gap in r²SCAN+rVV10 is typically 20 to 30% too narrow, by our tests."], "caution": "Some of these results are doubtful; see the notes after them.", "values": {"infrared_active_lines": 16, "strongest_line_cm-1": 131, "its_intensity_km_per_mol": 403, "total_intensity_km_per_mol": 1192, "highest_polar_longitudinal_frequency_cm-1": 189, "lines": [{"frequency_cm-1": 25, "symmetry": "B1g", "relative_intensity": null, "raman_active": true, "kinetic_energy": "Au 83%"}, {"frequency_cm-1": 28, "symmetry": "B3u (∥ a)", "relative_intensity": 0, "raman_active": false, "kinetic_energy": "Au 59%, Se 20%, La 18%"}, {"frequency_cm-1": 28, "symmetry": "B1u (∥ c)", "relative_intensity": 1, "raman_active": false, "kinetic_energy": "La 37%, Te 26%, Sr 19%"}, {"frequency_cm-1": 40, "symmetry": "B3g", "relative_intensity": null, "raman_active": true, "kinetic_energy": "Au 82%, Se 16%"}, {"frequency_cm-1": 42, "symmetry": "Ag", "relative_intensity": null, "raman_active": true, "kinetic_energy": "Au 68%"}, {"frequency_cm-1": 44, "symmetry": "B1u (∥ c)", "relative_intensity": 1, "raman_active": false, "kinetic_energy": "Au 55%"}, {"frequency_cm-1": 51, "symmetry": "Au", "relative_intensity": null, "raman_active": false, "kinetic_energy": "La 61%, Se 39%"}, {"frequency_cm-1": 64, "symmetry": "B2u (∥ b)", "relative_intensity": 0, "raman_active": false, "kinetic_energy": "Au 51%, La 22%, Se 22%"}, {"frequency_cm-1": 69, "symmetry": "B3g", "relative_intensity": null, "raman_active": true, "kinetic_energy": "Sr 71%, Se 23%"}, {"frequency_cm-1": 74, "symmetry": "B1g", "relative_intensity": null, "raman_active": true, "kinetic_energy": "Sr 52%, Se 24%, Te 15%"}, {"frequency_cm-1": 91, "symmetry": "B3u (∥ a)", "relative_intensity": 3, "raman_active": false, "kinetic_energy": "Sr 46%, La 36%"}, {"frequency_cm-1": 94, "symmetry": "Ag", "relative_intensity": null, "raman_active": true, "kinetic_energy": "Sr 69%"}, {"frequency_cm-1": 104, "symmetry": "B1u (∥ c)", "relative_intensity": 7, "raman_active": false, "kinetic_energy": "Sr 54%, Se 22%, La 20%"}, {"frequency_cm-1": 106, "symmetry": "B2u (∥ b)", "relative_intensity": 26, "raman_active": false, "kinetic_energy": "Sr 47%, La 32%"}, {"frequency_cm-1": 108, "symmetry": "B3g", "relative_intensity": null, "raman_active": true, "kinetic_energy": "Te 95%"}, {"frequency_cm-1": 111, "symmetry": "B2u (∥ b)", "relative_intensity": 11, "raman_active": false, "kinetic_energy": "La 29%, Sr 25%, Se 21%"}, {"frequency_cm-1": 112, "symmetry": "B1g", "relative_intensity": null, "raman_active": true, "kinetic_energy": "Te 70%, Sr 18%", "motion": "stretches Au–Te"}, {"frequency_cm-1": 113, "symmetry": "B3u (∥ a)", "relative_intensity": 12, "raman_active": false, "kinetic_energy": "Te 69%, Sr 21%", "motion": "stretches Au–Te"}, {"frequency_cm-1": 118, "symmetry": "B2g", "relative_intensity": null, "raman_active": true, "kinetic_energy": "Se 100%"}, {"frequency_cm-1": 122, "symmetry": "Au", "relative_intensity": null, "raman_active": false, "kinetic_energy": "Se 61%, La 39%"}, {"frequency_cm-1": 123, "symmetry": "B1u (∥ c)", "relative_intensity": 90, "raman_active": false, "kinetic_energy": "La 53%, Se 26%, Te 18%"}, {"frequency_cm-1": 127, "symmetry": "Ag", "relative_intensity": null, "raman_active": true, "kinetic_energy": "Te 62%, Sr 20%", "motion": "stretches Au–Te"}, {"frequency_cm-1": 130, "symmetry": "B1g", "relative_intensity": null, "raman_active": true, "kinetic_energy": "Se 72%, Sr 27%"}, {"frequency_cm-1": 131, "symmetry": "B3u (∥ a)", "relative_intensity": 100, "raman_active": false, "kinetic_energy": "Se 54%, La 26%, Sr 19%"}, {"frequency_cm-1": 134, "symmetry": "B1u (∥ c)", "relative_intensity": 3, "raman_active": false, "kinetic_energy": "Se 41%, Te 26%, La 25%"}, {"frequency_cm-1": 140, "symmetry": "B2u (∥ b)", "relative_intensity": 24, "raman_active": false, "kinetic_energy": "Te 52%, La 33%"}, {"frequency_cm-1": 147, "symmetry": "B3g", "relative_intensity": null, "raman_active": true, "kinetic_energy": "Se 76%, Sr 19%"}, {"frequency_cm-1": 150, "symmetry": "Ag", "relative_intensity": null, "raman_active": true, "kinetic_energy": "Se 89%"}, {"frequency_cm-1": 158, "symmetry": "B3g", "relative_intensity": null, "raman_active": true, "kinetic_energy": "Se 81%", "motion": "stretches Au–Se"}, {"frequency_cm-1": 162, "symmetry": "B1u (∥ c)", "relative_intensity": 0, "raman_active": false, "kinetic_energy": "Se 57%, La 34%"}, {"frequency_cm-1": 162, "symmetry": "Ag", "relative_intensity": null, "raman_active": true, "kinetic_energy": "Se 83%", "motion": "stretches Au–Se"}, {"frequency_cm-1": 165, "symmetry": "B2u (∥ b)", "relative_intensity": 4, "raman_active": false, "kinetic_energy": "Se 71%", "motion": "stretches Au–Se"}, {"frequency_cm-1": 173, "symmetry": "B2u (∥ b)", "relative_intensity": 12, "raman_active": false, "kinetic_energy": "La 51%, Se 46%"}]}, "structure": {"cell": {"a": 4.269, "b": 14.288, "c": 11.54}, "sites": [["Sr", "4c", 0, 0.2205, 0.25], ["La", "4a", 0, 0, 0], ["Au", "4c", 0, 0.5254, 0.25], ["Te", "4c", 0, 0.8995, 0.25], ["Se", "8f", 0, 0.361, 0.5709]], "relaxed_in": "r²SCAN+rVV10", "starting_structure": "a calculated one from the Open Quantum Materials Database"}, "ground_state": {"method": "r²SCAN+rVV10", "program": "dft", "energy_above_hull_meV_per_atom": 104, "magnetic_order": "none"}, "notes_on_the_results": {"notes": ["The second strongest line, at 123 cm⁻¹, is 90% as strong as the strongest, so a small error could make them change places.", "The Born charges, as means over directions and each element's atoms, are 2.84 for Sr, 3.75 for La, 0.65 for Au, −2.40 for Te and −2.42 for Se. A line's dipole needn't follow from the mean Born charges, since their principal values run from 2.18 to 3.47 for Sr, from 2.05 to 4.86 for La and from −2.80 to −1.84 for Se."]}, "run_times": {"this_property": ["r²SCAN+rVV10 finite-difference Γ-point phonons with their ground state (12 atoms, 80 k-points): 4.0 min on 16 vCPUs (Intel Xeon).", "r²SCAN DFPT permittivity and Born charges with their ground state (12 atoms, 80 k-points, 240-point k-mesh for the density and further k-points of its own for the field's response): 1.7 min on 16 vCPUs (AMD EPYC).", "Together these used 92 vCPU-minutes."]}}